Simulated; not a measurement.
{"formula": "VW6Cr", "space_group": "Cmmm", "property": "plasma frequency and Fermi velocity", "method": {"name": "r²SCAN", "program": "The DFT code and BoltzTraP2 26.3.1", "known_error": "In our tests on 28 metals, its plasma frequencies missed the measured ones by 13% in the median and were mostly too high, most of all in the magnets Fe and FeSn, at 1.7 and 2.6 times the measured."}, "notes": ["BoltzTraP2 interpolated the bands from 1936 irreducible k-points. The sums over the Fermi surface are at 300 K, without spin–orbit coupling. The plasma frequency is Drude's, unscreened. All electrons are taken to have one mean free path λ, which isn't calculated. Correlations that make electrons heavier are left out.", "The remaining notes are on the crystal's structure and ground state.", "r²SCAN puts the magnetic metals Cr, Fe and Co too low in energy beside many of their compounds, so one that has been made can seem unstable, most of all where that element is among its competing phases."], "values": {"plasma_frequency_eV": 6.31, "rms_fermi_velocity_1e5_m_per_s": 7.45, "resistivity_times_mean_free_path_1e-16_ohm_m2": 9.7, "lowest_plasma_frequency_eV": 6.13, "highest_plasma_frequency_eV": 6.47, "resistivity_times_mean_free_path_along_best_axis_1e-16_ohm_m2": 9.6, "resistivity_times_mean_free_path_along_worst_axis_1e-16_ohm_m2": 9.86}, "structure": {"cell": {"a": 6.233, "b": 8.793, "c": 4.398}, "sites": [["V", "2a", 0, 0, 0], ["W", "4e", 0.25, 0.25, 0], ["W", "4h", 0.2516, 0, 0.5], ["W", "4j", 0, 0.2494, 0.5], ["Cr", "2b", 0.5, 0, 0]], "relaxed_in": "r²SCAN", "starting_structure": "a calculated one from the Alexandria database"}, "ground_state": {"method": "r²SCAN", "program": "dft", "energy_above_hull_meV_per_atom": 76, "magnetic_order": "none"}, "notes_on_the_results": {"notes": ["The plasma frequency is 6.47 eV along c, 6.34 along a and 6.13 along b, with a root mean square of 6.31. On their own k-mesh, these sums have 0.41 states per eV and atom at the Fermi level.", "The resistivity times λ is 9.60 × 10⁻¹⁶ Ω m² along b, 9.66 along a and 9.86 along c, with a harmonic mean of 9.70."]}, "run_times": {"this_property": ["r²SCAN single point with band energies (8 atoms, 420 k-points, bands at 115 k-points): 13 s on 4 vCPUs (AMD EPYC).", "r²SCAN single point with band energies, 7 runs (8 atoms, 420 k-points): from 9 s (bands at 283 k-points) to 16 s (bands at 738 k-points) on 16 vCPUs (AMD EPYC), summing to 92 s.", "BoltzTraP2, band interpolation and Boltzmann transport, 4 runs (8 atoms): from 14 s (9 bands, 115 irreducible k-points) to 36 s (10 bands, 1,936 irreducible k-points) on 4 vCPUs (AMD EPYC), summing to 82 s.", "Together these used 31 vCPU-minutes."]}}